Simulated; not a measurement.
{"formula": "KZnScF6", "space_group": "Imma", "property": "relaxed structure and formation energy", "method": {"name": "r²SCAN", "program": "dft", "known_error": "On oxides and halides in our tests, it missed measured formation enthalpies by 0.07 eV per atom and volumes by 1% on average. Its competing phases and elements may have used any of our builds. Put on one zero, their energies agreed within 0.13 meV per atom in nine of ten, but about one magnetic run in fifty ended in another state."}, "notes": ["A learned potential took the relaxation's first steps, and DFT finished it. No distortion of lower symmetry was looked for, except any that an order of spins or orbitals brings, so the crystal may be unstable against one.", "The hull is built from a list of measured and predicted phases of these elements, in the same method. Most of those were relaxed by a learned potential and then loosely by DFT, which in a few left the potential's cell as it was.", "In our tests the cohesive energies of 22 transition metals missed by 0.4 eV per atom on average, and a compound carries its elements' errors in proportion.", "A label such as F1 counts that element's sites, in the structure's order.", "The formation energy is relative to bcc K, hcp Zn, hcp Sc (ferromagnetic in r²SCAN, unlike the real metal; the moments lower that metal by about 40 meV per Sc atom) and F₂ molecules.", "Our list of phases has no other structure of this formula, so none was compared.", "The gap of a halide in r²SCAN is typically 25 to 35% too narrow, by our tests."], "values": {"formation_energy_eV_per_atom": -3.417, "energy_above_hull_meV_per_atom": 59, "cohesive_energy_eV_per_atom": 4.71, "band_gap_eV": 5.33, "gap_is_direct": false, "least_direct_gap_eV": 5.35, "density_g_per_cm3": 2.93, "volume_Å3_per_atom": 16.57, "magnetic_order": "none", "dimensions_of_bonding": 3, "is_polar": false, "nearest_neighbours_Å": {"Zn–F": 1.94, "Sc–F": 2.0, "K–F": 2.6}, "neighbours": {"K": "9 F (1 at 2.60, 4 at 3.20 and 4 at 3.27 Å) [2 more F at 3.63 Å]", "Zn": "6 F (2 at 1.94 and 4 at 2.06 Å) [ZnF₆ octahedron, angles 85 to 95°]", "Sc": "6 F (4 at 2.00 and 2 at 2.04 Å) [ScF₆ octahedron, angles 85 to 95°]", "F1": "2 Zn at 1.94 Å (139° apart) and 1 K at 2.60 Å", "F2": "2 Sc at 2.04 Å (139° apart)", "F3": "1 Sc at 2.00 Å, 1 Zn at 2.06 Å (Sc–F–Zn 136°) and 2 K at 3.20 and 3.27 Å"}, "shortest_distances_of_other_pairs_Å": {"Zn–Zn": 3.63, "K–Zn": 3.75, "Zn–Sc": 3.76, "Sc–Sc": 3.82, "K–K": 4.0}, "lowest_mixture_of_other_formulas": [{"formula": "KSc2F7", "space_group": "Cmmm", "share_of_atoms": 0.556, "formation_energy_eV_per_atom": -4.063, "structure_is_from": "the Materials Project"}, {"formula": "KZnF3", "space_group": "Pm-3m", "share_of_atoms": 0.278, "formation_energy_eV_per_atom": -2.836, "structure_is_from": "the Materials Project"}, {"formula": "ZnF2", "space_group": "P4_2/mnm", "share_of_atoms": 0.167, "formation_energy_eV_per_atom": -2.591, "structure_is_from": "the Materials Project"}], "energy_above_that_mixture_meV_per_atom": 59}, "structure": {"cell": {"a": 7.263, "b": 7.631, "c": 10.759}, "sites": [["K", "4e", 0, 0.25, 0.5551], ["Zn", "4c", 0.25, 0.25, 0.25], ["Sc", "4a", 0, 0, 0], ["F", "4e", 0, 0.25, 0.3135], ["F", "4e", 0, 0.25, 0.934], ["F", "16j", 0.2035, 0.0597, 0.1181]], "relaxed_in": "r²SCAN", "before_relaxation": {"source": "a calculated one from the Alexandria database", "space_group": "Imma", "cell": {"a": 7.376, "b": 7.731, "c": 10.848}, "sites": [["K", "4e", 0, 0.25, 0.5655], ["Zn", "4c", 0.25, 0.25, 0.25], ["Sc", "4a", 0, 0, 0], ["F", "4e", 0, 0.25, 0.319], ["F", "4e", 0, 0.25, 0.9354], ["F", "16j", 0.2012, 0.0562, 0.1196]]}}, "notes_on_the_results": {"notes": ["Through its 6 F, Zn shares corners with 2 Zn (Zn–F–Zn 139°) and 4 Sc. Through its 6 F, Sc shares corners with 4 Zn and 2 Sc (Sc–F–Sc 139°). That count leaves out K.", "No moments survive from a start with parallel spins.", "The band gap is indirect, from the zone-boundary point k = (0, 0, 1) to Γ. The least direct gap lies at Γ. Here k is in the reciprocal axes of the conventional cell."]}, "run_times": {"relaxation_and_ground_state": ["The learned potential PET-MAD, first guess at the structure, which DFT may not use (18 atoms): 17 s on 4 vCPUs (AMD EPYC).", "r²SCAN single point, 2 runs (18 atoms): 18 s (45 k-points, spin-polarised) and 22 s (5×5×5 k-mesh) on 4 vCPUs (Intel Xeon).", "r²SCAN relaxation (18 atoms, 45 k-points, 6 steps): 13 s on 16 vCPUs (Intel Xeon).", "r²SCAN single point with band energies (18 atoms, 45 k-points, bands at 55 k-points): 8 s on 16 vCPUs (Intel Xeon).", "r²SCAN single point with band energies (18 atoms, 45 k-points, bands at 8 k-points): 14 s on 4 vCPUs (Intel Xeon).", "Together these used 10 vCPU-minutes."]}}